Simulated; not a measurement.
{"formula": "Cs2LiSrBr5", "space_group": "Cmc2_1", "property": "orbital make-up of the electronic states", "method": {"name": "r²SCAN+rVV10, with Löwdin's projections of the states", "program": "our DFT code", "known_error": "In our tests on 61 crystals, our DFT code and VASP agreed within 0.05 eV on a centre and 1 point on a share nine times in ten, but another choice of orbitals often changes a share by 10 to 60% of itself, and typically moves a centre by 0.1 eV, or by 0.3 for an early metal's d and 0.7 for a metal's p."}, "notes": ["Our DFT code projects the states on free atoms' orbitals, made orthogonal by Löwdin's method, and our own script averages over energy, so counts and shares are approximate.", "A shell's centre is the mean energy of the middle 80% of its filled states, over all its element's atoms, and its marks are the means around their 10% and 90% points. Its count includes its share of the bonds, so a formally empty shell has one too.", "Energies are from the valence-band top, and states are counted down to −17 eV. A shell may have gaps between its marks, so its centre is a mean and needn't be a level. Weight in a distant band can pull a mark far out, and the centre too.", "The shares of the highest filled and the lowest empty state are means over any states that are degenerate with them. Those within 0.3 eV can differ, since a flatter band nearby can outweigh that state.", "The empty d shell of Sr is projected on for the shares, and not for the counts.", "The empty d shell of Cs isn't projected on, so the other atoms' shares take in part of that weight.", "The d shell of Sr is wide enough to take in part of the neighbours' states, so its weight in the filled states can be too high.", "These states are calculated without spin–orbit coupling, which would split Br 4p and Cs 5p.", "The remaining notes are on the crystal's structure and ground state.", "The gap of a halide in r²SCAN+rVV10 is typically 25 to 35% too narrow, by our tests."], "caution": "Some of these results are doubtful; see the notes after them.", "values": {"filled_shells": {"Cs 5p": {"electrons_per_atom": 6.0, "centre_eV": -6.29, "lower_mark_eV": -6.4, "upper_mark_eV": -6.1}, "Br 4p": {"electrons_per_atom": 5.8, "centre_eV": -0.96, "lower_mark_eV": -1.8, "upper_mark_eV": -0.2}}, "shares_within_0.3_eV_of_the_valence_band_top_percent": {"Br 4p": 96, "the rest": 4}, "shares_within_0.3_eV_of_the_conduction_band_bottom_percent": {"Sr 4d": 42, "Br 4p": 2, "the rest": 56}, "shares_of_the_highest_filled_state_percent": {"Br 4p": 98, "the rest": 2}, "shares_of_the_lowest_empty_state_percent": {"Sr 4d": 7, "the rest": 92}}, "structure": {"cell": {"a": 4.613, "b": 19.676, "c": 14.626}, "sites": [["Cs", "4a", 0, 0.1111, 0], ["Cs", "4a", 0, 0.1315, 0.3562], ["Li", "4a", 0, 0.4551, 0.2603], ["Sr", "4a", 0, 0.1917, 0.6641], ["Br", "4a", 0, 0.037, 0.6791], ["Br", "4a", 0, 0.2989, 0.0277], ["Br", "4a", 0, 0.3208, 0.3047], ["Br", "4a", 0, 0.3425, 0.6762], ["Br", "4a", 0, 0.5059, 0.4119]], "relaxed_in": "r²SCAN+rVV10", "starting_structure": "a calculated one from the Alexandria database"}, "ground_state": {"method": "r²SCAN+rVV10", "program": "our DFT code", "energy_above_hull_meV_per_atom": 26, "magnetic_order": "none"}, "notes_on_the_results": {"notes": ["The highest energy at which Cs 5p holds most of the states is −6.10 eV, and the next band begins 3.95 eV above that.", "The rest of the states lies in shells that aren't named, such as most elements' outer s, or in no orbital, as between the atoms. At the conduction-band bottom it is so large that the named shells are a poor description. Most metals' empty p shells aren't projected on, so their neighbours' counts and shares take in part of that weight."]}, "run_times": {"this_property": ["Our DFT code, r²SCAN+rVV10 single point with density of states, 2 runs (18 atoms, 108 k-points, 676-point k-mesh for the density of states): 2.7 to 3.9 min each on 16 vCPUs (Intel Xeon).", "Of these, the runs added for the analysis of the shells used 62 vCPU-minutes.", "Of these, the runs added for the analysis of the band edges used 43 vCPU-minutes."]}}